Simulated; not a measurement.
{"formula": "Sc2TiO5", "space_group": "Cmc2_1", "property": "band gap", "method": {"name": "HSE06, without phonons or spin–orbit coupling, but for the values that name the coupling", "program": "dft", "known_error": "In our tests on 35 oxides of early transition metals to which it gave over 4 eV, HSE06's gap was always wider than the measured one, mostly an edge of absorption, by 1.0 eV on average."}, "notes": ["HSE06's band edges were sought on its k-mesh, at points where the ground state's bands lie at or near their edges, and where its own levels pointed to a narrower gap. So a place that symmetry doesn't fix is usually taken from those bands, and is only rough.", "Coordinates of k are in the reciprocal axes of the conventional cell."], "structure": {"cell": {"a": 3.844, "b": 10.14, "c": 10.242}, "sites": [["Sc", "4a", 0, 0.1372, 0], ["Sc", "4a", 0, 0.1943, 0.3129], ["Ti", "4a", 0, 0.1331, 0.6226], ["O", "4a", 0, 0.0371, 0.1824], ["O", "4a", 0, 0.0539, 0.455], ["O", "4a", 0, 0.2289, 0.8049], ["O", "4a", 0, 0.3008, 0.4957], ["O", "4a", 0, 0.3148, 0.1332]], "relaxed_in": "r²SCAN", "starting_structure": "a calculated one from the Materials Project"}, "values": {"band_gap_eV": 4.98, "gap_type": "indirect", "valence_top_at": "Γ", "conduction_bottom_at": "near k = (0, 0.67, 0)", "least_direct_gap_eV": 5.03, "least_direct_gap_at": "near k = (0, 0.22, 0)", "band_gap_with_spin_orbit_eV": 4.98}, "ground_state": {"method": "r²SCAN", "program": "dft", "energy_above_hull_meV_per_atom": 0, "band_gap_eV": 3.72, "magnetic_order": "none"}, "notes_on_the_results": {"notes": ["Spin–orbit coupling doesn't change the gap in r²SCAN on this structure, and so is taken not to change HSE06's."]}, "run_times": {"this_property": ["HSE06 single point with band energies (16 atoms, 24 k-points, bands at 3 k-points): 52 s on 16 vCPUs (AMD EPYC).", "r²SCAN+SOC single point with band energies (16 atoms, 48 k-points, with a search for the band edges): 98 s on 16 vCPUs (AMD EPYC).", "Together these used 40 vCPU-minutes.", "Of these, the runs added for a study of the band edges with spin–orbit coupling used 26 vCPU-minutes."]}}